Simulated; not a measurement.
{"formula": "PtHI", "space_group": "Ama2", "property": "refractive index and optical absorption", "method": {"name": "r²SCAN with spin–orbit coupling, by independent particles, with the shift that would give HSE06's gap without the coupling, and without excitons, local fields or phonons", "program": "dft", "known_error": "In our tests it missed 15 measured gaps of compounds of Tl, Pb or Bi by 0.4 eV on average, mostly too low, and eight refractive indices were 4% too high."}, "notes": ["Each transition is smeared by 0.1 eV, which limits how well an onset is placed.", "Local fields would lower the index and the absorption most for light polarised perpendicular to its chains.", "The onsets share the error of HSE06's gap. In our tests on nine compounds of Pd, Pt or Ir without moments, none an oxide, fluoride or chloride, HSE06 missed the measured gap by 0.3 eV on average, either way.", "The remaining notes are on the crystal's structure and ground state.", "In our tests on compounds of Rh, Ir, Pd, Pt or Au with oxygen or a halogen, the gap in r²SCAN+rVV10 was typically 30 to 50% narrower than HSE06's, which may itself be too wide.", "With spin–orbit coupling a gap in r²SCAN+rVV10 is usually too narrow, so it needn't be nearer the real one than the gap without."], "caution": "Some of these results are doubtful; see the notes after them.", "values": {"refractive_index_at_long_wavelengths": 2.86, "electronic_permittivity": 8.19, "refractive_index_at_589_nm": 3.61, "refractive_index_at_589_nm_by_polarisation": {"along a": 4.59, "along b": 3.51, "along c": 2.4}, "birefringence_at_long_wavelengths": 1.135, "birefringence_at_589_nm": 2.188, "abbe_number": null, "onset_of_direct_absorption_at_1_per_μm_eV": 2.08, "onset_above_band_gap_eV": 0.31, "onset_of_direct_absorption_at_10_per_μm_eV": 2.33, "direct_absorption_at_589_nm_per_μm": 1.5, "efficiency_of_an_ideal_solar_cell_0.5_μm_thick_by_direct_absorption_percent": 16.8}, "structure": {"cell": {"a": 3.914, "b": 15.918, "c": 4.11}, "sites": [["Pt", "4b", 0.25, 0.0578, 0], ["H", "4a", 0, 0, 0.2522], ["I", "4b", 0.25, 0.3405, 0.3353]], "relaxed_in": "r²SCAN+rVV10", "starting_structure": "a calculated one from the Open Quantum Materials Database"}, "ground_state": {"method": "r²SCAN+rVV10", "program": "dft", "energy_above_hull_meV_per_atom": 13, "magnetic_order": "none"}, "notes_on_the_results": {"notes": ["Every transition is moved up by 0.66 eV, which without the coupling would make the least direct gap 2.33 eV, as in HSE06. The coupling narrows r²SCAN's least direct gap by 0.25 eV, to 1.42 eV, which the shift makes 2.08 eV. It narrows r²SCAN's band gap by 0.35 eV, and the same change turns the 2.12 eV in HSE06 into 1.77 eV.", "The absorption at 589 nm is rough: near that height above the edge, a sum on this k-mesh without the coupling is up to 20% off the converged absorption. The absorption that is given below without the coupling is the converged one.", "Some polarisation reaches 1 per μm at 2.08 eV, and at 2.31 eV all of them do, a spread of 0.23 eV. By axis, it is first reached at 2.08 eV along a, 2.22 eV along b and 2.31 eV along c.", "Up to 9 eV, the mean ε₂, smoothed by 0.1 eV, has peaks of 9.9 at 2.7 eV, 8.2 at 3.9 eV and 6.6 at 6.0 eV.", "Light of 589 nm lies above the direct gap, so the index there is the real part of a complex one, which we haven't tested and which can change fast with the wavelength. The mean index rises by 0.5646 from 656 to 486 nm, for an Abbe number of 4.6, which doesn't count, since the crystal absorbs at or near those wavelengths.", "Sunlight (AM1.5G) offers 20.5 mA/cm² above the band gap of 1.77 eV, of which a film 500 nm thick on a mirror, with no reflection at its front, absorbs 12.5 by direct transitions. With only the radiative loss of a perfect absorber with that gap, a film's efficiency would be 16.8%. With so indirect a gap a real film also absorbs with a phonon's help, as silicon does, and could be far more efficient.", "Without the coupling, by the same functional and shift, absorption would reach 1 per μm at 2.33 eV, which is 0.21 eV above its band gap of 2.12 eV; the spread between polarisations would be 0.16 eV; the index at 589 nm would be 3.38; a film's efficiency would be 14.1%.", "The remaining notes are on the crystal's structure and ground state.", "The crystal's relaxation began in space group Pm with 6 atoms in the primitive cell, and ended within 0.03 Å of the higher symmetry of space group Ama2."]}, "run_times": {"this_property": ["r²SCAN single point, 2 runs (6 atoms): 4 s (72 k-points) and 10 s (324 k-points) on 4 vCPUs (AMD EPYC).", "r²SCAN single point with band energies, 3 runs (6 atoms, 72 k-points): from 10 s (bands at 15 k-points) to 22 s (bands at 122 k-points) on 4 vCPUs (Intel Xeon), summing to 47 s.", "HSE06 single point with band energies (6 atoms, 150 k-points, bands at 13 k-points): 17 s on 16 vCPUs (AMD EPYC).", "r²SCAN+SOC single point with band energies (6 atoms, 72 k-points, with a search for the band edges over many further k-points): 17 s on 16 vCPUs (AMD EPYC).", "r²SCAN+SOC single point with independent-particle optics (6 atoms, 192 k-points, 5,184-point k-mesh for the optics, 142 bands): 11 min on 16 vCPUs (Intel Xeon).", "r²SCAN single point with independent-particle optics (6 atoms, 192 k-points, 5,184-point k-mesh for the optics, 71 bands): 2.0 min on 16 vCPUs (Intel Xeon).", "r²SCAN single point with independent-particle optics (6 atoms, 140 k-points, 70-point k-mesh for the optics, 71 bands, k·p interpolation between the k-points): 50 s on 4 vCPUs (Intel Xeon).", "Together these used 3.7 vCPU-hours."]}}